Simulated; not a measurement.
{"material": "amorphous Ni₆₀N₂₂Si₉W₉", "nominal_atomic_percent": {"N": 22.0, "Ni": 60.0, "Si": 9.0, "W": 9.0}, "how_its_cells_were_made": "The learned potential PET-MAD-S 1.6 cooled 6 melts of about 100 atoms (starting temperature 2800 to 3500 K) at 62 to 77 K/ps, with its pressure corrected to DFT's, to 45% of their starting temperature, and then to 300 K in a few ps. VASP, in r²SCAN at one k-point, without spin, then relaxed each glass's atoms and volume at 0 K. Springs keep nitrogen atoms from pairing while a cell is hot, so a real melt might lose that nitrogen as gas. So fast a quench leaves more disorder than a real glass has, and the composition may really crystallise or unmix. A quench can leave far fewer Si–N bonds than a sputtered film has.", "cell": "Number 4 of 6. One cell's values scatter about the glass's.", "atoms_in_the_cell": {"N": 22, "Ni": 60, "Si": 9, "W": 9}, "structure": {"method": "A learned potential's quench, relaxed in r²SCAN by VASP.", "cubic_cell_side_angstrom": 10.383, "positions_angstrom": {"N": [[4.93, 1.27, 6.1], [0.03, 10.14, 0.66], [5.56, 1.07, 1.69], [3.12, 9.31, 7.09], [2.78, 7.54, 4.19], [2.57, 10.02, 1.63], [8.2, 8.51, 2.83], [5.44, 9.31, 4.35], [9.8, 1.98, 8.38], [4.9, 8.33, 1.7], [5.0, 9.52, 9.61], [8.2, 0.15, 5.2], [6.51, 4.82, 7.57], [5.32, 7.27, 6.05], [6.73, 7.31, 10.11], [7.68, 0.19, 10.12], [1.54, 6.99, 1.13], [6.65, 9.35, 7.38], [7.52, 3.17, 0.1], [4.95, 2.79, 9.08], [8.76, 1.17, 2.37], [7.23, 2.0, 7.41]], "Ni": [[10.19, 6.37, 1.12], [1.16, 1.55, 8.49], [8.55, 9.45, 7.1], [9.41, 9.78, 2.32], [3.99, 6.58, 7.16], [9.44, 2.97, 9.85], [1.8, 3.98, 9.47], [8.31, 4.86, 0.41], [9.13, 3.67, 5.32], [4.24, 2.49, 2.0], [3.35, 9.86, 8.89], [2.87, 2.44, 4.7], [1.88, 8.02, 7.48], [0.57, 10.11, 7.03], [0.03, 5.01, 3.48], [8.28, 5.37, 7.19], [4.3, 4.02, 0.0], [6.22, 5.9, 3.16], [2.62, 5.53, 0.92], [6.02, 6.1, 8.86], [5.14, 6.64, 0.8], [6.46, 3.91, 1.72], [1.26, 4.15, 5.36], [10.37, 1.5, 1.45], [4.88, 3.81, 4.1], [2.41, 4.01, 2.93], [1.77, 0.48, 0.15], [7.05, 7.58, 6.79], [8.11, 6.01, 4.74], [7.78, 7.38, 1.32], [2.3, 1.18, 2.62], [1.42, 6.9, 9.65], [3.38, 1.91, 9.26], [1.85, 6.54, 5.45], [6.3, 8.39, 2.93], [0.47, 4.0, 1.28], [9.65, 7.43, 3.29], [1.87, 0.13, 4.77], [10.35, 3.76, 7.6], [0.53, 2.51, 3.68], [4.42, 4.28, 7.9], [6.38, 2.48, 5.68], [10.35, 6.41, 7.74], [8.41, 6.86, 9.25], [2.03, 5.42, 7.6], [9.56, 8.58, 0.08], [6.09, 1.84, 3.35], [2.79, 9.07, 3.16], [9.99, 10.32, 4.82], [4.26, 0.49, 4.34], [3.82, 5.98, 4.06], [8.39, 1.71, 4.12], [1.67, 6.74, 2.91], [8.85, 3.31, 2.45], [1.18, 8.75, 1.28], [8.11, 8.53, 4.68], [2.43, 3.11, 7.23], [0.83, 1.9, 5.95], [9.54, 0.34, 9.38], [10.21, 8.04, 5.85]], "Si": [[10.1, 5.74, 5.67], [10.14, 8.48, 8.34], [4.42, 4.88, 2.13], [10.18, 5.11, 9.53], [2.24, 2.72, 0.89], [7.21, 3.86, 4.02], [3.43, 4.53, 5.78], [8.43, 5.56, 2.52], [3.58, 5.97, 9.32]], "W": [[8.94, 1.54, 6.68], [6.35, 10.3, 5.73], [4.43, 9.98, 1.03], [3.17, 0.86, 6.75], [6.69, 3.25, 8.7], [6.82, 9.1, 9.28], [5.93, 5.47, 5.82], [3.9, 8.5, 5.43], [7.39, 1.49, 1.09]]}}, "density": {"method": "The volume that VASP's r²SCAN gave after the learned potential's quench.", "known_error": "Against 31 measured amorphous metals it was 3% high on average, and its root-mean-square error in a change was 9%.", "g_per_cm3": 8.51}, "resistivity": {"method": "Calculated by the Kubo–Greenwood formula, in r²SCAN without spin, by our plane-wave PAW DFT code, at 500 eV on a shifted 3×3×3 mesh. The formula's delta function is broadened to a half-width of 0.1 eV at 1/e of its height. The conductivity is averaged over the axes. The structure is VASP's relaxed one, with no thermal motion, so the temperature enters only by the Fermi function. Spin–orbit coupling, localisation beyond the cell, and a real sample's impurities, voids and surfaces are left out.", "known_error": "It narrowly missed our bar on 93 measured amorphous metals with under 40% of Mn, Fe and Co. It was about 10% low on average, and the root-mean-square error of the logarithm was 26% (32% among films), against 53% for one constant. By a split made afterwards, the 71 that are based on transition metals give 21% against 28%, with 83% of clearly different pairs in the right order, where our bar is 85%. All ten that measure over 300 µΩ cm came out at 0.4 to 0.7 of that. Only one of the 93 held nitrogen, and none was a boride or phosphide of an early transition metal.", "at_300_k_microohm_cm": 192.0, "at_other_broadenings_microohm_cm": {"0.05 eV": 204.0, "0.2 eV": 186.0, "0.4 eV": 183.0}, "notes_on_the_results": {"cautions": ["Among the checked alloys that were calculated at 100 to 200 µΩ cm, one constant did as well as this method (22%), so a small difference from another such alloy may not be real."]}}, "density_of_states": {"method": "Our sums over the same levels, in r²SCAN without spin, by our plane-wave PAW DFT code, each broadened by exp(−x²/s²) with s = 0.15 eV, and counting both spins.", "known_error": "It wasn't checked against measurements. A measured Sommerfeld coefficient is larger than the bare one, by the electrons' coupling to vibrations and spins.", "at_the_fermi_level_per_ev_and_atom": 0.68}, "run_times": ["r²SCAN ground state and Kubo–Greenwood sums in our DFT code (100 atoms): 171 s on 16 vCPUs (AMD EPYC)."]}